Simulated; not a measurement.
{"formula": "CuMgNiF6", "space_group": "P4_2nm", "property": "refractive index and optical absorption", "method": {"name": "r²SCAN+U by independent particles, moved to HSE06's gap, without excitons, local fields, phonons or spin–orbit coupling", "program": "dft", "known_error": "We have no test on magnets, and in our tests on 54 other crystals with direct gaps over 1.2 eV, it missed the refractive index measured below the gap by 3% on average."}, "notes": ["The onsets share the error of HSE06's gap. In our tests on 44 magnetic insulators of 3d metals, HSE06 missed the measured gap, mostly an edge of absorption, by 0.7 eV on average, and was usually too wide.", "The remaining notes are on the crystal's structure and ground state.", "r²SCAN+U can choose the wrong magnetic order, or give one to a crystal that really has none."], "caution": "Some of these results are doubtful; see the notes after them.", "values": {"refractive_index_at_long_wavelengths": 1.47, "electronic_permittivity": 2.16, "refractive_index_at_589_nm": 1.48, "birefringence_at_long_wavelengths": 0.007, "birefringence_at_589_nm": 0.006, "abbe_number": 80, "onset_of_direct_absorption_at_1_per_μm_eV": 5.51, "onset_above_band_gap_eV": 1.33, "onset_of_direct_absorption_at_10_per_μm_eV": 6.09, "direct_absorption_at_589_nm_per_μm": 0, "efficiency_of_an_ideal_solar_cell_0.5_μm_thick_by_direct_absorption_percent": 0.0}, "structure": {"cell": {"a": 4.591, "c": 9.425}, "sites": [["Cu", "2a", 0, 0, 0], ["Mg", "2a", 0, 0, 0.3321], ["Ni", "2a", 0, 0, 0.6677], ["F", "4c", 0.2028, 0.2028, 0.4978], ["F", "4c", 0.198, 0.198, 0.1717], ["F", "4c", 0.2005, 0.2005, 0.8294]], "relaxed_in": "r²SCAN+U (U = 2.4 eV on Ni)", "starting_structure": "a calculated one from the Alexandria database"}, "ground_state": {"method": "r²SCAN+U", "program": "dft", "energy_above_hull_meV_per_atom": 24, "magnetic_order": "antiferromagnetic", "kind_of_order_is_decided_in_this_method": false}, "notes_on_the_results": {"notes": ["Every transition is moved up by 3.34 eV, which makes the least direct gap 4.30 eV, as in HSE06. The band gap in HSE06 is 4.19 eV, and without phonons nothing is absorbed between the two.", "The transition across r²SCAN+U's least direct gap, at M, is forbidden or nearly so: its Kane energy 2|p|²/m is under 0.01 eV. No transition at that point up to 3.0 eV higher has a mean Kane energy of 1 eV.", "Direct absorption that is under 1 per μm, but can still matter in a thick piece, begins at the least direct gap of 4.30 eV.", "Some polarisation reaches 1 per μm at 5.47 eV, but from 5.57 to 5.88 eV none does, and only at 5.92 eV do they all. By axis, it is first reached at 5.47 eV across c and 5.92 eV along c. In between, the strongest absorption falls back to 0.00 per μm, at 5.68 eV.", "Up to 11 eV, the mean ε₂, smoothed, has peaks of 0.51 at 6.2 eV, 0.42 at 6.8 eV and 0.89 at 9.1 eV.", "The shift exceeds the gap that it corrects, so the strength of the absorption near the edge is uncertain. Where that absorption is strong, the index is uncertain too, even at long wavelengths. In a magnet one shift for all transitions is crude, and those within an ion's own shell, which colour many such crystals, are missing.", "A weaker band lies below the main absorption, and the onset at 1 per μm may be either's.", "The remaining notes are on the crystal's structure and ground state.", "The magnetic order is undecided, since the lowest states are too close to rank with confidence.", "The crystal has moments on Cu, which has no U, and in our tests on such compounds the gap in r²SCAN+U was typically a third of HSE06's."]}, "run_times": {"this_property": ["HSE06 single point with band energies (18 atoms, 75 k-points, bands at 5 k-points, spin-polarised): 70 s on 16 vCPUs (AMD EPYC).", "r²SCAN+U single point with independent-particle optics, 2 runs (18 atoms, 192 k-points, spin-polarised): 44 s (1 k-point for the optics, 33 empty bands) and 16 min (57 empty bands) on 16 vCPUs (AMD EPYC).", "Together these used 4.6 vCPU-hours."]}}